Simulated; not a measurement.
{"property": "binding of a point defect to a dislocation", "host": "Ge", "host_structure": "diamond-cubic", "dislocation": "30° Shockley partial", "burgers_vector": "1/6⟨112⟩, 2.32 Å long", "line": "⟨110⟩", "glide_plane": "{111}", "form": "glide set, with its core atoms paired along the line", "defect": "interstitial N", "series": ["Interstitials at the 30° Shockley partial in Ge, by defect", "Interstitial N at the dislocations of Ge, by dislocation", "Interstitial N at the 30° Shockley partial in diamond-cubic elements, by host"], "definition": "The defect's energy in the perfect crystal less that at its best place found at the core, each over the same cell without it, so that a positive value means attraction. The defect is defined by the atoms added and removed, and may take any shape. The main value has the Fermi level at the middle of each method's own gap, and on each side the charge that HSE06 makes stable there, among those found. The cores' own bands keep their filling.", "cell": "A periodic cell of 576 atoms, 16.1 Å long along the line, has two straight dislocations of opposite sign, joined by a ribbon of intrinsic stacking fault. Each lies 19 Å from the nearest other, and the cell was strained to cancel its mean stress, except along the line. One dislocation takes the defect.", "method": "Plane-wave PAW DFT in our DFT code, at 0 K, with no vibrations or spin–orbit coupling. Every run has a cutoff of 330 eV (the middle of its fade, and below the program's default for many elements), with our DFT code's larger frozen core for Ge, and Gaussian smearing of 0.01 eV. r²SCAN relaxed the structures, at its own lattice. The values in HSE06 and a dielectric-dependent r²SCAN hybrid (5.6% exact exchange, which is 1/ε∞ in r²SCAN) are single points on those. Each supercell's energy follows our DFT code's search for lower electronic states, magnetic ones included. The reference is a perfect supercell of 576 atoms with the same length along the line. Forces are under 0.02 eV/Å, at the k-point (¼, ¼, ¼). Charged cells have Kumagai and Oba's correction, with r²SCAN's static permittivity (a mean of 17.7), and the two cells are aligned by the potential at the atoms farthest from the cores. A charge counts only where our own test finds its carriers bound to the defect, and not spread through the cell or along a core. A carrier that only a hybrid's own relaxation would trap is missed.", "search": "At the core the learned potential PET-MAD made 96 relaxations, from unlike hollows and other places and from random leaps. At each charge of the main search another learned potential relaxed 76 starts. In 152 more in all, the interstitial had changed places with a near atom. DFT relaxed 17 structures: the lowest of those, and at other charges its own lowest. The perfect crystal was searched likewise, with 9 in DFT.", "known_errors": "This kind of calculation missed its small check against measurements. In Si, r²SCAN binds neutral O 44% and neutral B 90% more strongly than measured, and neutral Au 53% more weakly, though measurements average over sites. A weaker check of sites, mostly against images of nitride alloys, passed with 9 of 10: in eight cases in GaN, AlN and diamond (four from one experiment) r²SCAN puts the solute on the observed side of the core, as its size alone would, and in GaN it picks the dislocation that gathers more Al, but not the one that gathers more Mg. Binding energies in other hosts, and the charge levels, are unchecked. In 15 repeats, a cell with 1.8 times the atoms changed r²SCAN's binding by 0.025 eV (3%) on average, and by up to 0.08 eV (20%) for a charged dopant in GaAs. In 5, a longer line changed it by 0.016 eV (1%) on average. In 29 random cases, two searches from different seeds, one twice as wide and neither with exchanges of atoms, gave main values within 0.05 eV in 25. For a vacancy and an interstitial in SiC they differed by 0.6 and 0.7 eV (19 and 66%). In 6 cases the energy at some charge differed by over 0.1 eV, so the other charges and the levels are less sure. On 67 bindings in 14 semiconductors, r²SCAN in VASP differed by 0.024 eV (2%) on average, and at most by 0.18 eV (43%), for Cu in InP. That leaves out five in which VASP ended in another spin state, and those in which it gave no value. In 58 tests of r²SCAN, PBEsol and RPBE on small cells, these settings gave forces within 0.5% of those at 600 eV with the default cores.", "doubts": ["Some of these results are doubtful; see the notes after them."], "charge": {"at_the_core": -1, "in_the_perfect_crystal": -1}, "binding_energy_eV": {"r²SCAN": 1.59, "HSE06": 1.65, "dielectric-dependent r²SCAN hybrid": 1.61}, "agreement": "All find attraction. They span 0.06 eV, or 4% of their mean size.", "second_code": {"about": "r²SCAN single points on the same structures and k-points, in VASP at 520 eV with its own PAW files and from the same starting moments, with the charge −1 on both sides.", "binding_eV": {"VASP": 1.63, "our DFT code": 1.59}}, "by_charge": {"+3": {"r²SCAN at the core": "leaves holes in a band", "r²SCAN in the perfect crystal": "not calculated"}, "+1": {"r²SCAN at the core": "3 Ge at 1.80–1.90 Å, 0.0 μB, but not stable while the clean core is neutral, so the core itself may hold these carriers", "r²SCAN in the perfect crystal": "3 Ge at 1.81–1.90 Å, 0.0 μB"}, "0": {"r²SCAN at the core": "3 Ge at 1.84–1.88 Å, 1.0 μB", "r²SCAN in the perfect crystal": "3 Ge at 1.84–1.89 Å, 1.0 μB", "binding_eV": {"r²SCAN": 1.55, "HSE06": 1.54}}, "−1": {"r²SCAN at the core": "3 Ge at 1.86–1.90 Å, 0.0 μB", "r²SCAN in the perfect crystal": "2 Ge at 1.78 Å, 0.0 μB", "binding_eV": {"r²SCAN": 1.59, "HSE06": 1.65}}}, "charge_levels": {"about": "Transitions between the charges that count, in eV above the perfect crystal's valence edge, so with no shallow, hydrogen-like ones. HSE06 has only the charges that r²SCAN makes stable, or nearly so, in or near its gap, at the core or in the crystal. The core's are given only within the window in which the clean core stays neutral, as judged by the clean array's bands and by opening a bond to trap two carriers.", "r²SCAN": {"crystal's_gap": 0.34, "in_the_perfect_crystal": {"+1/−1": 0.11}, "window": [0.09, 0.23], "at_the_core": "none found", "binding_eV_with_the_Fermi_level_at_the_window's_ends": [1.56, 1.59]}, "HSE06": {"crystal's_gap": 0.77, "in_the_perfect_crystal": {"+1/0": 0.31, "0/−1": 0.37}, "window": [0.11, 0.61], "at_the_core": {"0/−1": 0.26}, "binding_eV_with_the_Fermi_level_at_the_window's_ends": [1.34, 1.65]}}, "by_place": {"about": "r²SCAN's binding at each unlike place that it relaxed, with the charge −1 there and in the perfect crystal.", "columns": ["x from the core's middle (Å)", "y", "the clean site's volume (% over the crystal's)", "nearest atoms", "binding (eV)"], "rows": [[1.8, 0.3, 2.6, "3 Ge at 1.86–1.90 Å", 1.59], [1.8, 0.4, 2.4, "3 Ge at 1.83–1.90 Å", 1.23], [2.2, -1.9, 3.0, "3 Ge at 1.86–1.89 Å", 1.18], [0.7, 0.6, 1.6, "3 Ge at 1.87–1.93 Å", 1.1], [2.4, -3.9, 2.5, "3 Ge at 1.86–1.91 Å", 0.66]]}, "structures_in_r²SCAN": {"about": "Of the main states. Atoms are given in Å from the guest, with z along the line, and at the core y normal to {111}. The crystal's nearest neighbours are 2.46 Å apart. An interstitial's clean site is the six nearest atoms of the clean cell. A Löwdin charge depends on its basis, and suits only a comparison of the two places.", "clean_core": {"period_ang": 8.03, "in_8.03_ang_of_line": {"rings_of_3_4_5_or_7_atoms": {"5": 3}, "atoms_without_their_four_usual_neighbours": {}}, "shortest_and_longest_bonds_ang": {"Ge–Ge": [2.41, 2.57]}, "least_and_greatest_bond_angle_deg": [90, 126]}, "at_the_core": {"ang_from_the_core's_middle": 1.8, "side": "level with its middle", "clean_site's_Voronoi_volume_percent_over_the_crystal's": 2.6, "electron's_potential_energy_at_the_clean_site_over_the_far_atoms'_eV": 0.05, "nearest_atoms": "3 Ge at 1.86–1.90 Å", "host_atoms_that_moved_over_0.3_bonds": 1, "Lowdin_charge_e": -0.79, "moment_added_to_the_cell_muB": 0.0, "charge_correction_eV": 0.05, "atoms": ["N 0.00 0.00 0.00", "Ge 1.45 0.49 1.05", "Ge -1.64 0.75 0.48", "Ge -0.31 -0.40 -1.83", "Ge 0.47 -0.40 3.09", "Ge 0.10 -2.84 -1.64", "Ge -1.67 0.71 2.96", "Ge -1.66 3.01 -0.49", "Ge 1.65 0.36 -3.04", "Ge 1.75 2.94 1.21", "Ge -3.68 -0.40 -0.20", "Ge 0.14 -2.82 2.53", "Ge 3.75 -0.41 0.76", "Ge 1.25 -3.61 0.46", "Ge 0.65 3.74 -0.80", "Ge 1.75 2.84 -2.85"]}, "in_the_perfect_crystal": {"nearest_atoms": "2 Ge at 1.78 Å", "host_atoms_that_moved_over_0.3_bonds": 0, "Lowdin_charge_e": -0.87, "moment_added_to_the_cell_muB": 0.0, "charge_correction_eV": 0.05, "atoms": ["N 0.00 0.00 0.00", "Ge -1.50 -0.53 0.79", "Ge 1.51 0.51 0.79", "Ge -2.55 0.36 -1.18", "Ge 2.56 -0.39 -1.18", "Ge 1.18 0.39 -3.06", "Ge -1.17 -0.41 -3.06", "Ge 1.28 2.93 0.91", "Ge -1.27 -2.95 0.91", "Ge -2.35 0.39 2.89", "Ge 2.35 -0.41 2.89", "Ge 0.01 3.62 -1.09", "Ge -0.01 -3.64 -1.09", "Ge -2.33 2.81 -1.11", "Ge 2.33 -2.83 -1.11", "Ge 1.17 2.84 -3.11", "Ge -1.16 -2.86 -3.11"]}}, "notes_on_the_results": {"doubts": ["Our DFT code warned of gap_may_close in HSE06 and the dielectric-dependent r²SCAN hybrid."]}, "run_times": ["r²SCAN relaxation of the host alone in the dipole's cell, with a search for lower electronic states, in our DFT code (576 atoms): 397 s on 32 vCPUs (AMD EPYC).", "a search of a defect's sites and shapes, with the learned potential PET-MAD, 2 runs (576 atoms): 249 to 440 s each on 16 vCPUs (Intel Xeon).", "r²SCAN relaxation of the defect in the dipole's cell, with a search for lower electronic states, in our DFT code, 11 runs (577 atoms): 454 to 1,181 s each on 32 vCPUs (AMD EPYC).", "relaxations with a learned potential, and not DFT, 15 runs (577 atoms): 7 to 36 s each on one shared H100.", "r²SCAN relaxation of the defect in the dipole's cell, with a search for lower electronic states, in our DFT code, 6 runs (577 atoms): 33 to 60 s each on one H100.", "r²SCAN relaxation of the host after the guest has left, in the dipole's cell, with a search for lower electronic states, in our DFT code (576 atoms): 504 s on 32 vCPUs (AMD EPYC).", "r²SCAN relaxation of the host after the guest has left, in the dipole's cell, with a search for lower electronic states, in our DFT code (576 atoms): 34 s on one H100.", "HSE06 single point of the defect in the dipole's cell, with a search for lower electronic states, in our DFT code, 2 runs (577 atoms): 57 to 59 s each on one H100.", "HSE06 single point of the host alone in the dipole's cell, with a search for lower electronic states, in our DFT code (576 atoms): 48 s on one H200.", "HSE06 single point of the defect in the dipole's cell, with a search for lower electronic states, in our DFT code (577 atoms): 55 s on one H200.", "r²SCAN relaxation of carriers that the clean core traps, in the dipole's cell, with a search for lower electronic states, in our DFT code, 2 runs (576 atoms): 408 to 462 s each on 32 vCPUs (AMD EPYC).", "dielectric-dependent r²SCAN hybrid single point of the defect in the dipole's cell, with a search for lower electronic states, in our DFT code (577 atoms): 68 s on one H200.", "dielectric-dependent r²SCAN hybrid single point of the host alone in the dipole's cell, with a search for lower electronic states, in our DFT code (576 atoms): 66 s on one H200.", "r²SCAN relaxation of the host alone in the perfect supercell, with a search for lower electronic states, in our DFT code (576 atoms): 359 s on 32 vCPUs (AMD EPYC).", "r²SCAN relaxation of the defect in the perfect supercell, with a search for lower electronic states, in our DFT code, 8 runs (577 atoms): 441 to 1,499 s each on 32 vCPUs (AMD EPYC).", "r²SCAN relaxation of the defect in the perfect supercell, with a search for lower electronic states, in our DFT code (577 atoms): 54 s on one H100.", "HSE06 single point of the defect in the perfect supercell, with a search for lower electronic states, in our DFT code, 2 runs (577 atoms): 52 to 56 s each on one H100.", "HSE06 single point of the host alone in the perfect supercell, with a search for lower electronic states, in our DFT code (576 atoms): 46 s on one H200.", "HSE06 single point of the defect in the perfect supercell, with a search for lower electronic states, in our DFT code (577 atoms): 48 s on one H200.", "dielectric-dependent r²SCAN hybrid single point of the defect in the perfect supercell, with a search for lower electronic states, in our DFT code (577 atoms): 67 s on one H200.", "dielectric-dependent r²SCAN hybrid single point of the host alone in the perfect supercell, with a search for lower electronic states, in our DFT code (576 atoms): 62 s on one H200."]}